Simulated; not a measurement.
{"formula": "Co3Al4", "space_group": "R-3m", "property": "magnetic moments under pressure", "method": {"name": "r²SCAN, from cells of slightly less and more volume with the shape and atoms relaxed, at 0 K", "program": "dft", "known_error": "In our tests of r²SCAN on three strongly magnetic metals, the net moment's fall with pressure was within 12% of the measured one in two of them, but three times too small in YFe₂, and in 29 crystals whose d ln m/d ln V was 1 or more, another meta-GGA found no magnetic order in half, and typically differed by a factor of two in the rest."}, "notes": ["The remaining notes are on the crystal's structure and ground state.", "r²SCAN puts the magnetic metals Cr, Fe and Co too low in energy beside many of their compounds, so one that has been made can seem unstable, most of all where that element is among its competing phases."], "caution": "The crystal's structure or ground state is in some doubt; see the notes after the results.", "values": {"log_moment_slope_with_log_volume": 14.7, "hydrostatic_bulk_modulus_GPa": 133}, "structure": {"cell": {"a": 4.003, "c": 19.221}, "sites": [["Co", "3a", 0, 0, 0], ["Co", "6c", 0, 0, 0.2546], ["Al", "6c", 0, 0, 0.1285], ["Al", "6c", 0, 0, 0.3805]], "relaxed_in": "r²SCAN", "starting_structure": "a calculated one from the Alexandria database"}, "ground_state": {"method": "r²SCAN", "program": "dft", "energy_above_hull_meV_per_atom": 99, "magnetic_order": "antiferromagnetic", "kind_of_order_is_decided_in_this_method": false}, "notes_on_the_results": {"notes": ["With 2% less and more volume (steps of 0.02 in ln V), and the shape and atoms relaxed, in the same magnetic order, the pressure changes by +2.86 and −2.45 GPa, which is a bulk modulus of 133 GPa. Each 1% of volume changes a by 0.29% and c by 0.42%.", "The integral of the spin density's size, which is 0.23 μB per atom, changes by −31.95% when squeezed and by +26.90% when stretched, so d ln m/d ln V is 14.71.", "The remaining notes are on the crystal's structure and ground state.", "The magnetic order is undecided, since the lowest states are too close to rank with confidence. DFT often gives a metal weak moments that the real one lacks, so this one's may not be real."]}, "run_times": {"this_property": ["r²SCAN relaxation in a fixed cell, 11 runs (14 atoms, 490 k-points, spin-polarised): from 32 s (3 steps) to 69 s (5 steps) on 16 vCPUs (AMD EPYC), summing to 9.4 min."]}}